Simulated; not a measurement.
{"formula": "CuMgRhO4", "space_group": "Imma", "property": "dielectric response", "method": {"name": "PBEsol+U (U = 7 eV on Cu) perturbation theory, at 0 K", "program": "dft", "known_error": "In our tests of PBEsol on magnetic insulators, nearly all with a U, the electronic permittivity was typically 17% above the measured one (17 crystals, whose mean errors ran from 5 to 40%), and the static one typically 15% off, mostly too high, and at worst by about 43% (19, many measured at room temperature), but no tested crystal had a moment on a 4d or 5d metal."}, "notes": ["HSE06, or a U, can also open a gap in a crystal that is really a metal, and an insulator's response then doesn't apply to it.", "The remaining notes are on the crystal's structure and ground state.", "r²SCAN binds monovalent Cu in oxides too weakly against divalent Cu and the metal, by about 0.1 eV for each Cu atom in our test against measurement. So it makes Cu₂O unstable against CuO and Cu, though the real one is stable.", "Without a U, r²SCAN can turn an insulating oxide or halide with moments into a metal.", "r²SCAN can give a metal moments that are too large, or that the real one lacks, and can choose the wrong order."], "caution": "Some of these results are doubtful; see the notes after them.", "values": {"static_permittivity": null, "electronic_permittivity": null, "ionic_permittivity": null, "refractive_index": null, "principal_refractive_indices": null, "birefringence": null, "reflectance_below_the_gap": null, "electronic_polarisability_Å3_per_formula_unit": null, "static_permittivity_tensor": null, "electronic_permittivity_tensor": null, "born_charges_e": null, "infrared_active_frequencies_cm-1": null, "permittivity_that_each_adds": null, "other_optical_frequencies_cm-1": null, "highest_polar_longitudinal_frequency_cm-1": null}, "structure": {"cell": {"a": 5.895, "b": 6.03, "c": 8.42}, "sites": [["Cu", "4c", 0.25, 0.25, 0.25], ["Mg", "4e", 0, 0.25, 0.6293], ["Rh", "4a", 0, 0, 0], ["O", "8h", 0, 0.0232, 0.2401], ["O", "8i", 0.2291, 0.25, 1.0103]], "relaxed_in": "r²SCAN", "starting_structure": "a calculated one from the Alexandria database"}, "ground_state": {"method": "r²SCAN", "program": "dft", "energy_above_hull_meV_per_atom": 64, "magnetic_order": "ferromagnetic", "kind_of_order_is_decided_in_this_method": false}, "notes_on_the_results": {"notes": ["No permittivity is given. In r²SCAN the gap is under 0.3 eV, so the crystal was relaxed again in PBEsol+U, with a U of 7 eV on Cu. These results are for that crystal, and the structure that is given is the one from which it began. The new cell is 1.3% larger. In PBEsol+U the crystal has no gap, so it screens a steady field completely.", "The crystal has no gap in r²SCAN, and a separate run found one of 0.22 eV in HSE06.", "The remaining notes are on the crystal's structure and ground state.", "The crystal's relaxation moved far from the starting structure.", "The magnetic order is undecided, since the lowest states are too close to rank with confidence."]}, "run_times": {"this_property": ["PBEsol+U single point, 4 runs (14 atoms, spin-polarised): from 5 s (45 k-points, light settings) to 12 s (4×4×4 k-mesh) on 4 vCPUs (Intel Xeon), summing to 36 s.", "PBEsol+U single point (14 atoms, 576 k-points, spin-polarised): 15 s on 16 vCPUs (Intel Xeon).", "PBEsol+U search for the lowest filling of the orbitals, 2 runs (14 atoms, 16 k-points, spin-polarised, light settings): 6 to 68 s each on 4 vCPUs (Intel Xeon).", "PBEsol+U relaxation (14 atoms, 288 k-points, spin-polarised, 9 steps): 20 s on 16 vCPUs (Intel Xeon).", "PBEsol+U single point with band energies, 3 runs (14 atoms, 576 k-points, spin-polarised): from 13 s (bands at 36 k-points) to 24 s (bands at 244 k-points) on 16 vCPUs (Intel Xeon), summing to 54 s.", "Together these used 31 vCPU-minutes."]}}